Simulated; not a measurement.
{"formula": "Cs6Au2H3Cl", "space_group": "C2/m", "property": "spin–orbit splittings at the band edges", "method": {"name": "r²SCAN with spin–orbit coupling", "program": "dft", "known_error": "In our tests on 11 semiconductors with no atom heavier than tellurium, r²SCAN's split-off energies were typically 5% under the measured ones (in Carrier and Wei, arXiv:cond-mat/0403409), while its gaps are usually too narrow, and its spin splittings have had only one test against measurement (Sakano et al., arXiv:1205.3005)."}, "notes": ["The bands, and so the gap, were made self-consistent with spin–orbit coupling, with no atom moved.", "The crystal has an inversion, which with time reversal keeps every level twofold, so no band's spins are split.", "Coordinates of k are in the reciprocal axes of the conventional cell.", "The remaining notes are on the crystal's structure and ground state.", "In our tests on compounds of Rh, Ir, Pd, Pt or Au with oxygen or a halogen, the gap in r²SCAN+rVV10 was typically 30 to 50% narrower than HSE06's, which may itself be too wide."], "caution": "The crystal's structure or ground state is in some doubt; see the notes after the results.", "structure": {"cell": {"a": 20.664, "b": 4.806, "c": 9.163, "beta": 112.44}, "sites": [["Cs", "4i", 0.1535, 0, 0.1781], ["Cs", "4i", 0.1785, 0, 0.6336], ["Cs", "4i", 0.5094, 0, 0.7724], ["Au", "4i", 0.2934, 0, 0.0466], ["H", "2a", 0, 0, 0], ["H", "4i", 0.336, 0, 0.6028], ["Cl", "2c", 0, 0, 0.5]], "relaxed_in": "r²SCAN+rVV10", "starting_structure": "a calculated one from the Alexandria database"}, "values": {"r²SCAN_gap_without_the_coupling_eV": 1.56, "r²SCAN_gap_with_the_coupling_eV": 1.55, "valence_top_at": "zone-boundary point k = (1, 0, 0)", "conduction_bottom_at": "near k = (0.96, 0.37, 0)", "valence_spin_splitting_meV": 0, "valence_spin_splitting_coefficient_α_eV_Å": 0, "conduction_spin_splitting_meV": 0, "conduction_spin_splitting_coefficient_α_eV_Å": 0}, "ground_state": {"method": "r²SCAN+rVV10", "program": "dft", "energy_above_hull_meV_per_atom": 26, "magnetic_order": "none"}, "notes_on_the_results": {"notes": ["Without the coupling, neither edge is a threefold level that lies clear of the other bands, so no split-off energy is given.", "The remaining notes are on the crystal's structure and ground state.", "The crystal's relaxation moved far from the starting structure."]}, "run_times": {"this_property": ["r²SCAN single point, 2 runs (12 atoms): 11 s (24 k-points) and 35 s (96 k-points) on 4 vCPUs (Intel Xeon).", "r²SCAN single point with band energies (12 atoms, 24 k-points, bands at 74 k-points): 12 s on 16 vCPUs (Intel Xeon).", "r²SCAN single point with band energies (12 atoms, 24 k-points, bands at 29 k-points): 30 s on 4 vCPUs (Intel Xeon).", "r²SCAN+SOC single point with band energies (12 atoms, 24 k-points, with a search for the band edges over many further k-points): 18 s on 16 vCPUs (Intel Xeon).", "Together these used 13 vCPU-minutes."]}}